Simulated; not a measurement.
{"material": "A free film of α (corundum, R-3c) Al2O3 with (0001) faces, 7 layers of cations thick, in a 2×2 cell, at its crystal's own lattice, bare, doped with 1 × (1 La for Al) in the cell", "series": ["A free film of α (corundum, R-3c) Al2O3 with (0001) faces, 7 layers of cations thick, in a 2×2 cell, at its crystal's own lattice, bare, doped with 1 × (a dopant's neutral group) in the cell. What changes is the dopant."], "method": "Plane-wave PAW DFT in VASP 6.6.1, with static nuclei and a 600 eV cutoff, on a neutral periodic film of Al55LaO84 with 14 Å of vacuum and a dipole correction. It was cut from the crystal's r²SCAN+rVV10 structure (indexed on a cell of 4.750, 4.750 and 12.963 Å at 90.0°, 90.0° and 120.0°), with a face of 9.499 × 9.499 Å at 60.0°. Energies are on a 1×2 k-mesh that is shifted off Γ. Levels are on a 2×2 one with Γ, which can miss a band's edge, and so are HSE06's energies, as differences from r²SCAN+rVV10's. One-shot HSE06 is HSE06's energy and levels on r²SCAN+rVV10's orbitals, without self-consistency. There is no vibrational energy, substrate or electrode. The cell has 56 cation sites, 8 in each layer, so the dopants aren't dilute. At each depth the learned potential PET-MAD, with an electrostatic term of ours, searched their sites and surroundings, from the undoped film's r²SCAN+rVV10 structure. The dopants stay in the named layers of cations, or for an anion beside them, and anything that only balances their charge may lie about a layer further. The middle is only 3 layers under a face's, so it isn't the bulk. r²SCAN+rVV10 relaxed the lowest few, with every atom free and steps from PET-MAD, and the other functionals' values are single points on the lowest that keeps the phase, or failing that the lowest. Any in which an added atom has moved well over a layer from its depth is passed over. For the solution energy the undoped film takes up 1 cation of hexagonal La2O3 and gives off 1 cation of corundum. By our own mark, a doped film keeps its phase if the bonds of the half of its cations that lie furthest from the dopants are, as vectors, within 0.16 Å of the undoped film's on average.", "known_errors": ["r²SCAN+rVV10's segregation energies, against 4 estimated from annealed surfaces (Y in ZrO2 and Al2O3, Ca in MgO and Mg in Al2O3): 143% off on average (our mark is 50%), and 3 are too large in size; 4 of 4 have the right sign. This missed our marks. Their trends across dopants, and the solution energies, are unchecked.", "The crystals' ionisation energies in HSE06, one-shot or self-consistent, against 9 from photoemission on oxides and GaN: 7% off on average (our mark is 10%), and 3 are too large in size; the changes between them are 71% off (mark 50%), and 24 of 27 go the right way. This missed our marks.", "A search with twice the effort, from another seed, found a lower form, by over 0.05 eV a cell, in 3 of 35 of the dopants' depths that keep their phase. The largest gain was 1.05 eV a cell, or 70% of their mean solution energy.", "In PBEsol, Quantum ESPRESSO's energies for each area differ from VASP's by 1.1% on average, in 82 of our bare films.", "On average over the 27 of our bare Al2O3 films that had both, one-shot HSE06 differs from self-consistent HSE06 by 0.2% in the energy for each area, +0.06 eV (+0.8%) in the ionisation energy and -0.01 eV (-0.2%) in the gap.", "A dopant's own empty level may be further off. One-shot gaps are wider than self-consistent ones by 10% in TiO2, 32% in CeO2, and within 5% of them in our other compounds that had both.", "A doped film often has several nearly tied forms, and which is lowest can change the vacuum's step by 1 eV, or as much as its whole size."], "doubts": ["Some of these results are doubtful; see the notes after them."], "thickness_at_the_crystal's_density_nm": 1.51, "segregation_energy_eV_per_La": {"about": "The film's energy with the dopants there, over that with them in its middle.", "in the top layer": {"r²SCAN+rVV10": -4.804, "r²SCAN": -4.903, "PBEsol": -4.524, "LDA": -4.241, "one-shot HSE06": -4.66, "methods_agree_on_the_sign": "yes"}, "in the second layer": {"r²SCAN+rVV10": 0.083, "r²SCAN": 0.01, "PBEsol": 0.073, "LDA": 0.197, "one-shot HSE06": 0.065, "methods_agree_on_the_sign": "too close to tell"}}, "about_the_edges": "Against the vacuum beside each face. The film's own edges are its last filled and first empty levels, wherever in the film they lie.", "the_undoped_film's_own_edges_eV": {"r²SCAN+rVV10": {"top": {"ionisation_energy": 6.64, "electron_affinity": 1.24}, "bottom": {"ionisation_energy": 6.65, "electron_affinity": 1.25}, "gap": 5.4}, "one-shot HSE06": {"top": {"ionisation_energy": 7.47, "electron_affinity": 1.19}, "bottom": {"ionisation_energy": 7.48, "electron_affinity": 1.2}, "gap": 6.28}}, "about_the_sites": "Coordinations are Hoppe's effective ones, with their weighted bond lengths, and charges are Bader's.", "with_the_dopants": {"in the top layer": {"search": "PET-MAD relaxed 176 starts, of which 0 left the phase, and r²SCAN+rVV10 relaxed 1. Of PET-MAD's starts, 2 came from the forms that like dopants or hosts take.", "r²SCAN+rVV10_change_in_the_bonds_far_from_them_A": 0.0, "that_change_in_each_layer_from_the_top_A": [0.15, 0.04, 0.01, 0.01, 0.0, 0.0, 0.0], "solution_energy_eV_per_La": {"r²SCAN+rVV10": -0.221, "r²SCAN": -0.203, "PBEsol": -0.243, "LDA": -0.303, "one-shot HSE06": -0.141, "methods_agree_on_the_sign": "yes"}, "change_from_the_undoped_film_in_the_top's_vacuum_over_the_bottom's_eV": {"r²SCAN+rVV10": -1.43, "r²SCAN": -1.43, "PBEsol": -1.35, "LDA": -1.35}, "the_film's_own_edges_eV": {"r²SCAN+rVV10": {"top": {"ionisation_energy": 5.01, "electron_affinity": 0.59}, "bottom": {"ionisation_energy": 6.45, "electron_affinity": 2.03}, "gap": 4.41}, "one-shot HSE06": {"top": {"ionisation_energy": 5.83, "electron_affinity": 0.72}, "bottom": {"ionisation_energy": 7.27, "electron_affinity": 2.17}, "gap": 5.1}}, "r²SCAN+rVV10_sites": [{"what": "La", "depth_under_the_top_layer_A": -1.53, "coordination": 3.0, "bond_A": 2.134, "bader_charge_e": 2.07}]}, "in the second layer": {"search": "PET-MAD relaxed 180 starts, of which 0 left the phase, and r²SCAN+rVV10 relaxed 2. Of PET-MAD's starts, 2 came from the forms that like dopants or hosts take. The others ended -1.62 (with the La out of this depth) eV from this one.", "r²SCAN+rVV10_change_in_the_bonds_far_from_them_A": 0.0, "that_change_in_each_layer_from_the_top_A": [0.2, 0.11, 0.04, 0.01, 0.0, 0.0, 0.0], "solution_energy_eV_per_La": {"r²SCAN+rVV10": 4.666, "r²SCAN": 4.71, "PBEsol": 4.354, "LDA": 4.135, "one-shot HSE06": 4.584, "methods_agree_on_the_sign": "yes"}, "change_from_the_undoped_film_in_the_top's_vacuum_over_the_bottom's_eV": {"r²SCAN+rVV10": -0.33, "r²SCAN": -0.33, "PBEsol": -0.31, "LDA": -0.31}, "the_film's_own_edges_eV": {"r²SCAN+rVV10": {"top": {"ionisation_energy": 5.86, "electron_affinity": 1.44}, "bottom": {"ionisation_energy": 6.2, "electron_affinity": 1.78}, "gap": 4.42}, "one-shot HSE06": {"top": {"ionisation_energy": 6.7, "electron_affinity": 1.36}, "bottom": {"ionisation_energy": 7.04, "electron_affinity": 1.7}, "gap": 5.34}}, "r²SCAN+rVV10_sites": [{"what": "La", "depth_under_the_top_layer_A": 0.58, "coordination": 6.0, "bond_A": 2.282, "bader_charge_e": 2.06}]}, "in the middle": {"search": "PET-MAD relaxed 176 starts, of which 0 left the phase, and r²SCAN+rVV10 relaxed 1. Of PET-MAD's starts, 2 came from the forms that like dopants or hosts take.", "r²SCAN+rVV10_change_in_the_bonds_far_from_them_A": 0.02, "that_change_in_each_layer_from_the_top_A": [0.02, 0.03, 0.08, 0.17, 0.07, 0.03, 0.02], "solution_energy_eV_per_La": {"r²SCAN+rVV10": 4.583, "r²SCAN": 4.7, "PBEsol": 4.281, "LDA": 3.938, "one-shot HSE06": 4.519, "methods_agree_on_the_sign": "yes"}, "change_from_the_undoped_film_in_the_top's_vacuum_over_the_bottom's_eV": {"r²SCAN+rVV10": -0.65, "r²SCAN": -0.65, "PBEsol": -0.61, "LDA": -0.61}, "the_film's_own_edges_eV": {"r²SCAN+rVV10": {"top": {"ionisation_energy": 5.72, "electron_affinity": 1.23}, "bottom": {"ionisation_energy": 6.38, "electron_affinity": 1.9}, "gap": 4.48}, "one-shot HSE06": {"top": {"ionisation_energy": 6.54, "electron_affinity": 1.18}, "bottom": {"ionisation_energy": 7.21, "electron_affinity": 1.85}, "gap": 5.36}}, "r²SCAN+rVV10_sites": [{"what": "La", "depth_under_the_top_layer_A": 6.48, "coordination": 5.1, "bond_A": 2.223, "bader_charge_e": 2.04}]}}, "r²SCAN+rVV10_structure_with_the_dopants_in_the_top_layer": {"cell_A": [[9.499, 0.0, 0.0], [4.75, 8.227, 0.0], [0.0, 0.0, 28.4]], "fractional_positions": {"La": "0.8327 0.8326 0.7530", "O": "0.1556 0.5141 0.7102; 0.8281 0.1556 0.7102; 0.5140 0.8282 0.7102; 0.5117 0.3280 0.7087; 0.6580 0.5118 0.7087; 0.3280 0.6580 0.7087; 0.3282 0.1570 0.7086; 0.0126 0.3282 0.7086; 0.1570 0.0127 0.7086; 0.6547 0.0161 0.7084; 0.8270 0.6548 0.7083; 0.0161 0.8271 0.7083; 0.9968 0.1577 0.6339; 0.1576 0.3434 0.6339; 0.3434 0.9969 0.6339; 0.6567 0.3436 0.6338; 0.4976 0.6567 0.6337; 0.3436 0.4976 0.6337; 0.1560 0.8441 0.6330; 0.8441 0.4979 0.6329; 0.4979 0.1559 0.6329; 0.6520 0.8447 0.6327; 0.0012 0.6520 0.6327; 0.8447 0.0012 0.6327; 0.8327 0.6792 0.5568; 0.9858 0.8327 0.5568; 0.6792 0.9858 0.5568; 0.6784 0.4859 0.5566; 0.4859 0.3335 0.5566; 0.3335 0.6785 0.5566; 0.9861 0.3335 0.5565; 0.1782 0.9861 0.5565; 0.3335 0.1782 0.5565; 0.8335 0.1797 0.5563; 0.1797 0.4847 0.5563; 0.4847 0.8335 0.5563; 0.0129 0.6660 0.4807; 0.8190 0.0128 0.4807; 0.6661 0.8189 0.4807; 0.8189 0.5129 0.4805; 0.5130 0.1659 0.4805; 0.1659 0.8189 0.4805; 0.5130 0.6658 0.4804; 0.3190 0.5130 0.4804; 0.6658 0.3189 0.4804; 0.0130 0.1660 0.4804; 0.3189 0.0129 0.4804; 0.1660 0.3188 0.4804; 0.8464 0.6528 0.4045; 0.6529 0.9985 0.4045; 0.9986 0.8462 0.4045; 0.8463 0.1528 0.4045; 0.4987 0.8462 0.4045; 0.1529 0.4986 0.4045; 0.3463 0.6528 0.4045; 0.6529 0.4986 0.4045; 0.4986 0.3462 0.4044; 0.3464 0.1528 0.4044; 0.9985 0.3463 0.4044; 0.1529 0.9985 0.4044; 0.6769 0.8327 0.3278; 0.9880 0.6768 0.3278; 0.8328 0.9879 0.3278; 0.1769 0.3328 0.3278; 0.9880 0.1768 0.3278; 0.3329 0.9879 0.3278; 0.6769 0.3327 0.3277; 0.4880 0.6768 0.3277; 0.3328 0.4879 0.3277; 0.4880 0.1768 0.3277; 0.1769 0.8327 0.3277; 0.8328 0.4879 0.3277; 0.6737 0.0040 0.2522; 0.0040 0.8198 0.2522; 0.8198 0.6737 0.2522; 0.1737 0.5040 0.2522; 0.1737 0.0040 0.2522; 0.5040 0.8198 0.2522; 0.0040 0.3198 0.2522; 0.6737 0.5040 0.2522; 0.8198 0.1736 0.2522; 0.3198 0.1736 0.2522; 0.5040 0.3198 0.2522; 0.3198 0.6736 0.2522", "Al": "0.3315 0.3330 0.7090; 0.8333 0.3315 0.7089; 0.3329 0.8333 0.7089; 0.4993 0.4993 0.6783; 0.5020 0.9978 0.6778; 0.9980 0.5021 0.6778; 0.9978 0.9981 0.6778; 0.1659 0.1660 0.6690; 0.6670 0.1630 0.6688; 0.6678 0.6671 0.6688; 0.1631 0.6678 0.6688; 0.8326 0.8326 0.6043; 0.3329 0.3322 0.6015; 0.8328 0.3329 0.6015; 0.3322 0.8329 0.6015; 0.4992 0.4993 0.5868; 0.9994 0.5002 0.5865; 0.5002 0.9983 0.5865; 0.9982 0.9994 0.5865; 0.6660 0.6661 0.5273; 0.6661 0.1656 0.5273; 0.1656 0.6660 0.5273; 0.1659 0.1659 0.5271; 0.8326 0.8326 0.5106; 0.3326 0.3326 0.5095; 0.8325 0.3325 0.5095; 0.3326 0.8325 0.5095; 0.4996 0.9990 0.4512; 0.9992 0.4996 0.4512; 0.9991 0.9992 0.4512; 0.4993 0.4993 0.4511; 0.6660 0.6659 0.4338; 0.6660 0.1658 0.4338; 0.1659 0.6659 0.4338; 0.1660 0.1659 0.4337; 0.8326 0.8325 0.3745; 0.3326 0.3325 0.3744; 0.8326 0.3325 0.3744; 0.3327 0.8325 0.3744; 0.4993 0.9992 0.3588; 0.9992 0.4991 0.3588; 0.9993 0.9991 0.3588; 0.4992 0.4991 0.3588; 0.6658 0.6658 0.2923; 0.6659 0.1658 0.2923; 0.1658 0.6658 0.2923; 0.1658 0.1658 0.2923; 0.8325 0.8325 0.2831; 0.3325 0.3325 0.2830; 0.8325 0.3325 0.2830; 0.3325 0.8324 0.2830; 0.4992 0.9991 0.2471; 0.9991 0.4991 0.2471; 0.9992 0.9991 0.2471; 0.4992 0.4991 0.2470"}}, "notes_on_the_results": {"doubts": ["The first empty level of the film with the dopants in the top layer lies so near the vacuum's that it may be a state of the vacuum.", "Another start with the dopants in the second layer ended 1.62 eV a cell lower in r²SCAN+rVV10, but isn't counted, since the La moved well over a layer from that depth."]}, "run_times": ["a crystal's r²SCAN+rVV10 relaxation in VASP, with steps from PET-MAD, 2 runs (5 to 10 atoms): 409 to 442 s each on 8 vCPUs (AMD EPYC).", "a search of the faces with the learned potential PET-MAD, 4 runs (35 to 140 atoms): 100 to 651 s each on 16 vCPUs (AMD EPYC, Intel Xeon).", "a film's r²SCAN+rVV10 relaxation in VASP, with steps from PET-MAD (35 atoms): 553 s on 16 vCPUs (Intel Xeon).", "a film's r²SCAN+rVV10 relaxation in VASP, with steps from PET-MAD, 11 runs (140 atoms): 1,817 to 4,715 s each on 32 vCPUs (AMD EPYC, Intel Xeon).", "a search of the dopants' sites with the learned potential PET-MAD, 6 runs (140 atoms): 174 to 326 s each on 32 vCPUs (AMD EPYC, Intel Xeon).", "a search of the dopants' sites with the learned potential PET-MAD, 3 runs (140 atoms): 68 to 103 s each on 8 vCPUs (AMD EPYC).", "a film's single points in VASP, in r²SCAN+rVV10, r²SCAN, PBEsol and the LDA, with Bader's charges by critic2, 4 runs (140 atoms): 1,893 to 2,905 s each on 32 vCPUs (AMD EPYC, Intel Xeon).", "a film's one-shot HSE06 single point in VASP, after one in r²SCAN+rVV10, 4 runs (140 atoms): 2,327 to 6,078 s each on 32 vCPUs (AMD EPYC, Intel Xeon).", "a crystal's single points in VASP, in r²SCAN+rVV10, r²SCAN, PBEsol and the LDA, with Bader's charges by critic2 (40 atoms): 531 s on 16 vCPUs (AMD EPYC).", "a crystal's one-shot HSE06 single point in VASP, after one in r²SCAN+rVV10 (40 atoms): 470 s on 32 vCPUs (AMD EPYC).", "a crystal's single points in VASP, in r²SCAN+rVV10, r²SCAN, PBEsol and the LDA, with Bader's charges by critic2, 2 runs (5 to 10 atoms): 185 to 297 s each on 8 vCPUs (AMD EPYC).", "a crystal's one-shot HSE06 single point in VASP, after one in r²SCAN+rVV10, 2 runs (5 to 10 atoms): 192 to 212 s each on 8 vCPUs (AMD EPYC)."]}